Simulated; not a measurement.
{"formula": "Y6AgAl", "space_group": "I4/mmm", "property": "orbital make-up of the electronic states", "method": {"name": "r²SCAN, with Löwdin's projections of the states", "program": "our DFT code", "known_error": "In our tests on 61 crystals, our DFT code and VASP agreed within 0.05 eV on a centre and 1 point on a share nine times in ten, but another choice of orbitals often changes a share by 10 to 60% of itself, and typically moves a centre by 0.1 eV, or by 0.3 for an early metal's d and 0.7 for a metal's p."}, "notes": ["Our DFT code projects the states on free atoms' orbitals, made orthogonal by Löwdin's method, and our own script averages over energy, so counts and shares are approximate."], "caution": "The crystal's structure or ground state is in some doubt; see the notes after the results.", "values": {"filled_shells": null, "shares_at_the_fermi_level_percent": null}, "structure": {"cell": {"a": 5.261, "c": 16.569}, "sites": [["Y", "4e", 0, 0, 0.2524], ["Y", "8g", 0, 0.5, 0.1069], ["Ag", "2a", 0, 0, 0], ["Al", "2b", 0, 0, 0.5]], "relaxed_in": "r²SCAN", "starting_structure": "a calculated one from the Alexandria database"}, "ground_state": {"method": "r²SCAN", "program": "our DFT code", "energy_above_hull_meV_per_atom": 44, "magnetic_order": "antiferromagnetic"}, "notes_on_the_results": {"notes": ["A run for this analysis departs from the ground state's: the energy differs by over 25 meV per atom and a moment differs by 0.37 μB. So one of the two isn't converged, or they are in different states. For that reason its figures, which follow, don't count as the crystal's values. Filled states per atom, of the shells that this analysis covers, with their centre, and in brackets their mean energies around the 10% and the 90% mark: Y 4d, 2.1 electrons at −1.04 eV (−3.20 to −0.18); Ag 4d, 9.8 electrons at −4.99 eV (−5.10 to −4.70); Al 3p, 2.4 electrons at −1.81 eV (−3.87 to −0.42). Energies are from the Fermi level, and states are counted down to −12 eV, or −17 for Y 4d and Al 3p. A shell may have gaps between its marks, and a little weight in a distant band can pull either one far out. The d shell of Y is wide enough to take in part of its neighbours' states, so its count can be too high.", "A run for this analysis departs from the ground state's: the energy differs by over 25 meV per atom and a moment differs by 0.37 μB. So one of the two isn't converged, or they are in different states. For that reason its figures, which follow, don't count as the crystal's values. States at the Fermi level, per eV and per atom of each element: Y 4d 0.601, Ag 4d 0.030 and Al 3p 0.362. So the states there are 80% Y 4d, 1% Ag 4d, 8% Al 3p and 12% in other orbitals. The d shell of Y is wide enough to take in part of its neighbours' states, so its share can be too high. All the states, of both spins, per eV and atom: 0.565 at the Fermi level. Below it they average 1.128 over 0.3 eV and 0.946 over 1.5 eV, and above it 1.498 and 1.040. Averaged over about 0.1 eV, the curve that gives those means has 1.267 at its own Fermi level, so the figures at the Fermi level depend much on how the states are smeared and sampled. Within 1.5 eV of the Fermi level, and averaged over about 0.1 eV, that density is highest (1.52) at +0.15 eV, and stays above half of that from −1.08 to +0.93 eV. It is lowest (0.57) at +1.15 eV.", "The remaining notes are on the crystal's structure and ground state.", "DFT often gives a metal weak moments that the real one lacks, so this one's may not be real."]}, "run_times": {"this_property": ["Our DFT code, r²SCAN single point with density of states, 4 runs (16 atoms, 676-point k-mesh for the density of states, spin-polarised): from 1.8 min (147 k-points) to 2.8 min (400 k-points) on 16 vCPUs (AMD EPYC), summing to 9.1 min."]}}